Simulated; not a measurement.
{"material": "Fm-3m LaBi(100) on Fm-3m Co₂MnSi(111)", "family": "joints between two conductors", "design": {"substrate": "Co2MnSi", "film": "LaBi", "fit": 1}, "method": "One abrupt interface between two stoichiometric slabs in vacuum, at 0 K, with the film strained to the substrate. Indices are on the axes of each space group's standard setting. Each crystal was relaxed beforehand in r²SCAN+rVV10 in VASP. The learned potential PET-MAD ranked its faces and endings, and with D3 chose the arrangement, and but for magnetic metals and some other magnets set the film's thinning and inner displacements and each slab's far face, which DFT holds as they are. r²SCAN+rVV10 in our DFT code (PAW, 480 eV, dipole correction) relaxed up to 6 Å on each side of the interface, and the same atoms of each slab alone, for up to three pairs of endings. The values are those of the pair with the highest work of separation less the cost of its two cuts, which is the potential's less what the bare slabs gain in DFT.", "check_against_measurements": {"summary": "The works were compared with published values for 30 pairs. The 6 pairs of solid elements, whose values rest on estimated surface energies, were 0.27 J/m² off (root mean square), but the 24 of a metal on a carbide, nitride or boride, mostly measured as liquid drops and then raised by 28% (the median by which the solid metals' calculated surface energies exceed their liquids' measured surface tensions), were 1.3 J/m² too high on average, and their differences hardly beat predicting none (1.15 against 1.26 J/m²). The work functions of 41 faces, nearly all of elements, were 0.31 eV off, and 0.11 eV too low on average. Works between other compounds, and the distance, are unchecked. About a fifth of the library was added after this comparison: most of its magnets, ordered alloys and semimetals, every crystal of over 24 atoms, and those with Pr, Nd or a noble gas.", "properties": {"work of separation": {"bar": "missed, with an error in a change of 1.18 J/m², against a bar of 0.45 and 1.44 for predicting no change", "least_change_taken_as_resolved": "1.45 J/m²"}, "contact potential": {"bar": "missed, with an error in a change of 0.41 eV, against a bar of 0.30 and 0.82 for predicting no change", "least_change_taken_as_resolved": "0.45 eV"}}}, "warnings": ["Nothing tests how far the two crystals would react in time, or whether this interface could be grown. Other faces, endings or oxygen contents can give very different values."], "caution": "Some of these results are doubtful; see the notes after them.", "substrate": {"formula": "Co2MnSi", "space_group": "Fm-3m", "lattice_lengths_A": [5.573, 5.573, 5.573], "face": "(111)", "cells_in_the_ending": 1, "outer_planes_before_relaxing": "Co, Mn at 0.8 Å, Co at 1.6 Å, Si at 2.4 Å", "on_the_relaxed_bare_face": "each element's outermost atom lies at a depth of 0.0 Å for Co, 0.8 Å for Mn and 2.3 Å for Si", "bare_work_function_eV": 3.94}, "film": {"formula": "LaBi", "space_group": "Fm-3m", "lattice_lengths_A": [6.63, 6.63, 6.63], "face": "(100)", "cells_in_the_ending": 1, "outer_planes_before_relaxing": "LaBi, LaBi at 3.3 Å", "on_the_relaxed_bare_face": "each element's outermost atom lies at a depth of 0.0 Å for Bi and 0.2 Å for La", "note": "The lattice lengths are the unstrained crystal's, and the bare levels the strained film's.", "bare_work_function_eV": 3.83}, "fit": "3 cells of LaBi(100) on 5 of Co₂MnSi(111), with [001] along [1-21], in 67.2 Å² and 104 atoms; the film is strained by +2.9% and −0.9% in the plane and +0.0% along its normal", "values": {"work_of_separation_J_per_m2": 2.19, "shortest_distance_across_A": 2.48, "contact_potential_eV": -0.1}, "standard_errors": {"contact_potential_eV": 0.06}, "definitions": {"work_of_separation_J_per_m2": "The energy to part the interface into two relaxed slabs, with the film still strained.", "shortest_distance_across_A": "The shortest distance between an atom of the substrate and one of the film.", "contact_potential_eV": "The film's work function less the substrate's, on the bare faces that join.", "standard_errors": "Rough allowances for tied endings, a field in a slab, charge in r²SCAN's bands or a semimetal's gap on the k-mesh. They aren't statistical, and leave out the method's own error."}, "search": ["the learned potential PET-MAD, with D3's dispersion, relaxed 30 placings of 3 pairs of endings, and has a work of separation of 2.62 J/m² for this one", "Co₂MnSi ends, before relaxing and in one cell of its face, in Co, Mn at 0.8 Å, Co at 1.6 Å, Si at 2.4 Å", "LaBi ends, before relaxing and in one cell of its face, in LaBi, LaBi at 3.3 Å", "the potential has no spin, and was given Ni in place of Co", "in the search, ferromagnetic Co₂MnSi kept its bulk's structure throughout"], "other_endings": ["in the same DFT with Co₂MnSi ending in Si, Co at 0.8 Å, Mn at 1.6 Å, Co at 2.4 Å, which ranks 0.29 J/m² behind: contact potential −1.36 eV and work of separation 1.61 J/m², with a bare work function of 5.20 eV for Co₂MnSi and Bi–Si nearest across (its joined cell's furthest atom, of La, moved 0.56 Å)", "in the same DFT with Co₂MnSi ending in Mn, Co at 0.8 Å, Si at 1.6 Å, Co at 2.4 Å, which ranks 0.35 J/m² behind: contact potential −0.30 eV and work of separation 1.74 J/m², with a bare work function of 4.13 eV for Co₂MnSi and Bi–Mn nearest across (its joined cell's furthest atom, of Mn, moved 0.24 Å)"], "bonding": "shortest distance across 2.48 Å (La–Co, the film's atom first); contacts within 1.17 times their covalent radii and 0.7 Å of both atoms' shortest: La–Co 7.4 per nm² at 2.48–2.92 Å, Bi–Co 11.9 per nm² at 2.65–3.15 Å, Bi–Mn 5.9 per nm² at 2.83–3.17 Å, La–Mn 4.5 per nm² at 3.10 Å", "structure": {"cell_A": [[0.0, 6.826, 0.0], [-9.852, -3.413, 0.0], [0.0, 0.0, 38.4]], "symbols": "Si Co Mn Co Si Co Mn Co Si Co Mn Co Si Co Mn Co Si Co Mn Co Si Co Mn Co Si Co Mn Co Si Co Mn Co Si Co Mn Co Si Co Mn Co Si Co Mn Co Si Co Mn Co Si Co Mn Co Si Co Mn Co Si Co Mn Co Si Co Mn Co Si Co Mn Co Si Co Mn Co Si Co Mn Co Si Co Mn Co La Bi La Bi La Bi La Bi La Bi La Bi La Bi La Bi La Bi La Bi La Bi La Bi", "substrate_atoms": 80, "positions_from_the_learned_potential_A": [[-5.91, 1.14, 7.27], [-7.88, 2.28, 8.07], [-7.88, -0.0, 8.88], [-5.91, 1.14, 9.68], [-7.88, 2.28, 10.49], [-7.88, -0.0, 11.29], [-5.91, 1.14, 12.09], [-7.88, 2.28, 12.9], [-7.88, -0.0, 13.7], [-5.91, 1.14, 14.51], [-7.88, 2.28, 15.31], [-7.88, -0.0, 16.12], [-5.91, 1.14, 16.92], [-7.88, 2.28, 17.72], [-7.88, -0.0, 18.53], [-5.91, 1.14, 19.33], [-1.97, 1.14, 7.27], [-3.94, 2.28, 8.07], [-3.94, -0.0, 8.88], [-1.97, 1.14, 9.68], [-3.94, 2.28, 10.49], [-3.94, -0.0, 11.29], [-1.97, 1.14, 12.09], [-3.94, 2.28, 12.9], [-3.94, -0.0, 13.7], [-1.97, 1.14, 14.51], [-3.94, 2.28, 15.31], [-3.94, -0.0, 16.12], [-1.97, 1.14, 16.92], [-3.94, 2.28, 17.72], [-3.94, -0.0, 18.53], [-1.97, 1.14, 19.33], [-3.94, 4.55, 7.27], [-5.91, -1.14, 8.07], [-5.91, 3.41, 8.88], [-3.94, 4.55, 9.68], [-5.91, -1.14, 10.49], [-5.91, 3.41, 11.29], [-3.94, 4.55, 12.09], [-5.91, -1.14, 12.9], [-5.91, 3.41, 13.7], [-3.94, 4.55, 14.51], [-5.91, -1.14, 15.31], [-5.91, 3.41, 16.12], [-3.94, 4.55, 16.92], [-5.91, -1.14, 17.72], [-5.91, 3.41, 18.53], [-3.94, 4.55, 19.33], [-7.88, -2.28, 7.27], [0.0, 2.28, 8.07], [0.0, 0.0, 8.88], [-7.88, -2.28, 9.68], [0.0, 2.28, 10.49], [0.0, 0.0, 11.29], [-7.88, -2.28, 12.09], [0.0, 2.28, 12.9], [0.0, 0.0, 13.7], [-7.88, -2.28, 14.51], [-0.0, 2.28, 15.31], [0.0, 0.0, 16.12], [-7.88, -2.28, 16.92], [-0.0, 2.28, 17.72], [0.0, 0.0, 18.53], [-7.88, -2.28, 19.33], [-0.0, 4.55, 7.27], [-1.97, 5.69, 8.07], [-1.97, 3.41, 8.88], [-0.0, 4.55, 9.68], [-1.97, 5.69, 10.49], [-1.97, 3.41, 11.29], [0.0, 4.55, 12.09], [-1.97, 5.69, 12.9], [-1.97, 3.41, 13.7], [0.0, 4.55, 14.51], [-1.97, 5.69, 15.31], [-1.97, 3.41, 16.12], [0.0, 4.55, 16.92], [-1.97, 5.69, 17.72], [-1.97, 3.41, 18.53], [0.0, 4.55, 19.33], [-9.2, 2.77, 30.98], [-2.63, -0.65, 31.13], [-9.2, -0.65, 27.85], [-9.2, 2.76, 27.78], [-9.2, 2.77, 24.54], [-9.17, -0.63, 24.49], [-9.32, -0.69, 21.19], [-9.13, 2.85, 21.16], [-5.92, -0.65, 30.98], [-9.2, -0.65, 31.13], [-5.92, 2.76, 27.85], [-5.92, -0.65, 27.78], [-5.92, -0.66, 24.57], [-5.92, 2.77, 24.56], [-5.91, 2.68, 21.32], [-5.91, -0.98, 20.7], [-2.63, 2.77, 30.98], [-5.91, 2.77, 31.13], [-2.63, -0.65, 27.85], [-2.63, 2.76, 27.78], [-2.63, 2.77, 24.54], [-2.66, -0.64, 24.49], [-2.5, -0.69, 21.19], [-2.69, 2.85, 21.17]], "relaxed_positions_A": [[-5.91, 1.14, 7.27], [-7.88, 2.28, 8.07], [-7.88, 0.0, 8.88], [-5.91, 1.14, 9.68], [-7.88, 2.28, 10.49], [-7.88, 0.0, 11.29], [-5.91, 1.14, 12.09], [-7.88, 2.28, 12.9], [-7.88, 0.0, 13.7], [-5.91, 1.14, 14.5], [-7.89, 2.27, 15.31], [-7.88, -0.01, 16.1], [-5.91, 1.13, 16.85], [-7.89, 2.25, 17.71], [-7.87, -0.03, 18.52], [-5.92, 1.12, 19.18], [-1.97, 1.14, 7.27], [-3.94, 2.28, 8.07], [-3.94, 0.0, 8.88], [-1.97, 1.14, 9.68], [-3.94, 2.28, 10.49], [-3.94, 0.0, 11.29], [-1.97, 1.14, 12.09], [-3.94, 2.28, 12.9], [-3.94, 0.0, 13.7], [-1.96, 1.14, 14.51], [-3.93, 2.27, 15.31], [-3.94, -0.0, 16.1], [-1.96, 1.14, 16.92], [-3.93, 2.25, 17.71], [-3.95, -0.03, 18.52], [-2.0, 1.23, 19.27], [-3.94, 4.55, 7.27], [-5.91, -1.14, 8.07], [-5.91, 3.41, 8.88], [-3.94, 4.55, 9.68], [-5.91, -1.14, 10.49], [-5.91, 3.41, 11.29], [-3.94, 4.55, 12.09], [-5.91, -1.14, 12.9], [-5.91, 3.41, 13.7], [-3.93, 4.55, 14.51], [-5.91, -1.14, 15.3], [-5.91, 3.41, 16.03], [-3.92, 4.55, 16.95], [-5.91, -1.16, 17.67], [-5.91, 3.37, 18.35], [-4.09, 4.49, 19.34], [-7.88, -2.28, 7.27], [0.0, 2.28, 8.07], [0.0, 0.0, 8.88], [-7.88, -2.28, 9.68], [0.0, 2.28, 10.49], [0.0, 0.0, 11.29], [-7.88, -2.28, 12.09], [0.0, 2.28, 12.9], [0.0, 0.0, 13.7], [-7.89, -2.27, 14.51], [-0.01, 2.28, 15.33], [0.0, 0.01, 16.14], [-7.9, -2.28, 16.95], [-0.01, 2.31, 17.77], [0.03, 0.07, 18.58], [-7.73, -2.34, 19.34], [0.0, 4.55, 7.27], [-1.97, 5.69, 8.07], [-1.97, 3.41, 8.88], [0.0, 4.55, 9.68], [-1.97, 5.69, 10.49], [-1.97, 3.41, 11.29], [0.0, 4.55, 12.09], [-1.97, 5.69, 12.9], [-1.97, 3.41, 13.7], [-0.01, 4.55, 14.51], [-1.96, 5.69, 15.33], [-1.97, 3.42, 16.14], [-0.0, 4.55, 16.92], [-1.96, 5.72, 17.77], [-2.0, 3.48, 18.57], [0.04, 4.64, 19.27], [-9.19, 2.71, 31.0], [-2.62, -0.71, 31.15], [-9.19, -0.71, 27.86], [-9.19, 2.7, 27.8], [-9.2, 2.71, 24.54], [-9.17, -0.7, 24.53], [-9.31, -0.7, 21.18], [-9.12, 2.85, 21.25], [-5.91, -0.71, 31.0], [-9.19, -0.71, 31.15], [-5.91, 2.7, 27.86], [-5.91, -0.71, 27.8], [-5.91, -0.74, 24.52], [-5.91, 2.69, 24.56], [-5.91, 2.41, 21.29], [-5.91, -0.98, 20.82], [-2.62, 2.71, 31.0], [-5.9, 2.71, 31.15], [-2.62, -0.71, 27.86], [-2.62, 2.7, 27.8], [-2.62, 2.71, 24.54], [-2.64, -0.7, 24.53], [-2.51, -0.7, 21.17], [-2.7, 2.85, 21.25]], "largest_force_eV_per_A": 0.065}, "notes_on_the_results": {"warnings": ["LaBi has few states at its Fermi level, which its faces, strain or doping can therefore move, and it's calculated without spin–orbit coupling. On this k-mesh its slab shows a gap of 0.12 eV, within which that level is unsure, and the standard errors allow half of it."]}, "run_times": ["structure search with the learned potential PET-MAD and D3 (104 atoms): 128 s on 16 vCPUs (AMD EPYC).", "r²SCAN+rVV10 relaxation of a slab in our DFT code, 8 runs (24 to 104 atoms): 54 to 3,651 s each on 16 vCPUs (AMD EPYC, Intel Xeon).", "r²SCAN+rVV10 single point of a slab in our DFT code, 6 runs (80 to 104 atoms): 163 to 1,164 s each on 60 vCPUs (AMD EPYC, Intel Xeon).", "r²SCAN+rVV10 single point of a slab in our DFT code (24 atoms): 50 s on 16 vCPUs (AMD EPYC)."]}